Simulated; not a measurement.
{"formula": "Ag5Zn8", "space_group": "I-43m", "property": "plasma frequency and Fermi velocity", "method": {"name": "r²SCAN", "program": "The DFT code and BoltzTraP2 26.3.1", "known_error": "In our tests on 28 metals, its plasma frequencies missed the measured ones by 13% in the median and were mostly too high, most of all in the magnets Fe and FeSn, at 1.7 and 2.6 times the measured."}, "notes": ["BoltzTraP2 interpolated the bands from 70 irreducible k-points. The sums over the Fermi surface are at 300 K, without spin–orbit coupling. The plasma frequency is Drude's, unscreened. All electrons are taken to have one mean free path λ, which isn't calculated. Correlations that make electrons heavier are left out."], "values": {"plasma_frequency_eV": 5.71, "rms_fermi_velocity_1e5_m_per_s": 11.5, "resistivity_times_mean_free_path_1e-16_ohm_m2": 18.5}, "structure": {"cell": {"a": 9.29}, "sites": [["Ag", "8c", 0.1796, 0.1796, 0.1796], ["Ag", "12e", 0.3537, 0, 0], ["Zn", "8c", 0.391, 0.391, 0.391], ["Zn", "24g", 0.1856, 0.1856, 0.4703]], "relaxed_in": "r²SCAN", "starting_structure": "a measured one from the Crystallography Open Database"}, "ground_state": {"method": "r²SCAN", "program": "dft", "energy_above_hull_meV_per_atom": 16, "magnetic_order": "none"}, "notes_on_the_results": {"notes": ["On their own k-mesh, these sums have 0.14 states per eV and atom at the Fermi level."]}, "run_times": {"this_property": ["r²SCAN single point with band energies, 5 runs (26 atoms, 5×5×5 k-mesh): from 23 s (bands at 16 k-points) to 2.5 min (bands at 320 k-points) on 16 vCPUs (AMD EPYC), summing to 6.4 min.", "BoltzTraP2, band interpolation and Boltzmann transport, 3 runs (26 atoms): from 12 s (6 bands, 16 irreducible k-points) to 14 s (7 bands, 29 irreducible k-points) on 4 vCPUs (AMD EPYC), summing to 39 s.", "Together these used 1.8 vCPU-hours."]}}